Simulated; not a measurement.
{"material": "Nb₃Sb on Si(110)", "family": "metallic compounds on silicon and germanium", "design": {"semiconductor": "Si", "face": "(110)", "contact": "Nb3Sb"}, "name": "Nb₃Sb on Si(110)", "semiconductor": "Si", "semiconductor_face": "(110)", "contact": "Nb3Sb", "contact_structure": "relaxed from COD 1538942", "contact_space_group": "Pm-3n", "spin": "none, so any magnetic order is left out", "terminating_element": null, "segregated_element": null, "method": "Periodic cells of alternating semiconductor and contact, each with two interfaces and its own orientation of the contact, which takes the strain. The learned potential PET-MAD chose each cell's endings and arrangement. Our DFT code then relaxed all but the semiconductor's middle in r²SCAN (PAW, 480 eV). A barrier joins r²SCAN's Fermi level to the bulk's HSE06 band edges through the electrostatic potential in that middle, with spin–orbit coupling in the valence edge. It and the interface energy are means of the cell's two interfaces. The interface energy is against the bulk semiconductor and the strained contact, whose strain energy is the learned potential's, at the chemical potentials given, which are in the middle of any range that is left free, and against the pure element for any added atoms. That with no reservoir has each cell at the potentials that favour it least, of those that the two crystals allow. A relaxation has settled once its forces are under 0.12 eV/Å and the next step promises under 0.03 eV, or once they are under 0.35 eV/Å and two steps have gained under 0.03 eV.", "check_against_measurements": {"summary": "This method failed its comparison with measurements on such contacts. Against published barriers of 12 compound contacts on Si and Ge, half of them sputtered nitrides and most with one reading, it was 0.30 eV off (root mean square). The difference between two contacts was 0.36 eV off, which is worse than the 0.26 eV of predicting none, and had the right sign in only 7 of 18 pairs that differ by 0.2 eV or more. Three of the nitrides, including the worst miss, had an amorphous layer at the interface, which the calculation lacks, but it fails without them too. SiGe and interface energies are unchecked. So these values are this method's, and aren't known to be a real contact's.", "properties": {}}, "notes": ["every interface is clean and at 0 K; the search lets the outer 3 to 4 Å of each crystal mix, which for a reactive metal can take up most or all of the contact, as that may be only 11 Å thick", "the search is short and can miss the lowest arrangement, and the barriers have no image lowering or band bending", "the k-mesh is shifted to leave out the zone's centre, so states at a band's very edge aren't sampled; a negative barrier means that the Fermi level lies in the band, and its size is rough", "VASP supplied the band edges' small steps from the k-mesh to the true extrema, and the spin–orbit shift"], "caution": "Some of these results are doubtful; see the notes after them.", "electron_barrier_eV": 0.31, "hole_barrier_eV": 0.81, "hse06_band_gap_eV": 1.12, "interface_energy_J_per_m2": 0.23, "interface_energy_with_no_reservoir_J_per_m2": 0.6, "values_are": "means over the cells", "cells_without_a_result": 0, "barrier_standard_error_eV": 0.14, "barrier_standard_error_is": "from the 0.14 eV by which such a contact's cells usually scatter", "chemical_potentials_against_the_elements_eV": {"Si": 0.0, "Nb": -0.24, "Sb": -0.73}, "cells": [{"contact_face": "(110)", "contact_strains_percent": [3.0, 3.0], "area_angstrom2": 41.8, "formula": "Nb26Sb6Si53", "electron_barrier_eV": 0.31, "hole_barrier_eV": 0.81, "interface_energy_J_per_m2": 0.23, "k_mesh": [6, 4, 1], "largest_force_eV_per_angstrom": 0.075, "relaxation_settled": true, "thickest_mixed_layer_angstrom": 2.2, "contact_atoms": 32, "contact_atoms_over_3.6_angstrom_from_the_semiconductors": 17, "structure_from_the_learned_potential": {"lattice_angstrom": [[0.0, 5.44, 0.0], [-7.693, 0.0, 0.0], [0.851, -0.263, 38.82]], "species": ["Sb", "Sb", "Nb", "Nb", "Nb", "Nb", "Si", "Si", "Nb", "Si", "Si", "Nb", "Si", "Si", "Si", "Si", "Si", "Si", "Si", "Si", "Si", "Si", "Si", "Si", "Si", "Si", "Si", "Si", "Si", "Si", "Si", "Si", "Si", "Si", "Si", "Si", "Si", "Si", "Si", "Si", "Si", "Si", "Si", "Si", "Si", "Si", "Si", "Si", "Si", "Si", "Si", "Si", "Si", "Si", "Si", "Nb", "Si", "Si", "Si", "Nb", "Si", "Si", "Nb", "Si", "Nb", "Nb", "Nb", "Nb", "Nb", "Sb", "Sb", "Nb", "Nb", "Nb", "Nb", "Nb", "Nb", "Sb", "Sb", "Nb", "Nb", "Nb", "Nb", "Nb", "Nb"], "cartesian_positions_angstrom": [[-0.068, 3.38, -14.776], [-3.868, 0.688, -14.664], [-6.695, 0.679, -13.844], [-4.971, 3.422, -13.54], [-1.853, 4.744, -12.93], [-1.833, 1.985, -12.846], [-6.857, 2.239, -11.834], [-6.916, 4.608, -11.827], [-4.553, 0.714, -11.77], [-3.609, 3.363, -11.361], [-1.945, 0.645, -10.592], [-1.065, 3.352, -10.343], [-5.867, 1.547, -9.691], [-3.797, 5.006, -9.634], [-7.551, 5.448, -9.486], [-1.933, 2.674, -7.83], [-5.752, 2.744, -7.662], [-0.017, 4.042, -7.618], [-3.814, 4.045, -7.55], [-5.771, 1.355, -5.767], [-1.904, 1.386, -5.823], [-3.832, 0.043, -5.726], [-0.008, 0.018, -5.744], [-3.846, 4.08, -3.846], [0.0, 4.08, -3.846], [-1.923, 2.72, -3.846], [-5.77, 2.72, -3.846], [-1.923, 1.36, -1.923], [-5.77, 1.36, -1.923], [0.0, 0.0, -1.923], [-3.846, 0.0, -1.923], [0.0, 4.08, 0.0], [-3.846, 4.08, 0.0], [-5.77, 2.72, 0.0], [-1.923, 2.72, 0.0], [-5.77, 1.36, 1.923], [-1.923, 1.36, 1.923], [-3.846, 0.0, 1.923], [0.0, 0.0, 1.923], [-3.846, 4.08, 3.846], [0.0, 4.08, 3.846], [-1.923, 2.72, 3.846], [-5.77, 2.72, 3.846], [-1.932, 1.342, 5.751], [-5.762, 1.367, 5.776], [0.014, 0.006, 5.779], [-3.864, -0.011, 5.782], [-1.944, 2.765, 7.612], [-7.678, 4.026, 7.665], [-3.882, 4.08, 7.725], [-5.758, 2.672, 7.74], [-1.842, 1.379, 9.448], [-0.04, 5.324, 9.602], [-3.788, 0.033, 9.634], [-5.832, 1.31, 9.691], [-7.674, 1.787, 11.517], [-3.021, 4.28, 11.572], [-2.782, 1.92, 11.605], [-0.635, 4.491, 11.776], [-4.932, 0.494, 12.112], [-5.524, 3.154, 12.601], [-7.045, 0.433, 13.629], [-2.141, 0.38, 13.681], [-2.958, 3.136, 13.727], [-0.065, 3.123, 14.039], [-5.034, 4.507, 14.897], [-4.965, 1.797, 14.92], [-0.233, 0.42, 15.97], [-2.018, 3.118, 16.008], [-3.078, 0.398, 16.746], [-6.863, 3.127, 16.839], [-5.921, 0.406, 17.698], [-4.029, 3.121, 17.714], [-1.145, 4.496, 18.64], [-1.148, 1.766, 18.644], [-5.921, 3.13, 19.592], [-4.025, 0.41, 19.575], [-3.059, 3.13, 20.483], [-6.887, 0.408, 20.469], [-2.088, 0.406, 21.373], [-0.217, 3.13, 21.36], [-4.958, 4.498, 22.327], [-4.961, 1.765, 22.328], [-2.133, 3.138, 23.272], [-0.188, 0.404, 23.215]]}, "structure_relaxed_in_r2scan": {"lattice_angstrom": [[0.0, 5.44, 0.0], [-7.693, 0.0, 0.0], [0.859, -0.278, 38.776]], "species": ["Sb", "Sb", "Nb", "Nb", "Nb", "Nb", "Si", "Si", "Nb", "Si", "Si", "Nb", "Si", "Si", "Si", "Si", "Si", "Si", "Si", "Si", "Si", "Si", "Si", "Si", "Si", "Si", "Si", "Si", "Si", "Si", "Si", "Si", "Si", "Si", "Si", "Si", "Si", "Si", "Si", "Si", "Si", "Si", "Si", "Si", "Si", "Si", "Si", "Si", "Si", "Si", "Si", "Si", "Si", "Si", "Si", "Nb", "Si", "Si", "Si", "Nb", "Si", "Si", "Nb", "Si", "Nb", "Nb", "Nb", "Nb", "Nb", "Sb", "Sb", "Nb", "Nb", "Nb", "Nb", "Nb", "Nb", "Sb", "Sb", "Nb", "Nb", "Nb", "Nb", "Nb", "Nb"], "cartesian_positions_angstrom": [[-0.062, 3.42, -14.798], [-3.872, 0.708, -14.664], [-6.732, 0.714, -13.867], [-4.986, 3.461, -13.57], [-1.834, 4.759, -12.912], [-1.806, 1.993, -12.87], [-6.855, 2.282, -11.848], [-6.904, 4.64, -11.841], [-4.548, 0.718, -11.728], [-3.614, 3.336, -11.377], [-1.89, 0.654, -10.6], [-1.058, 3.43, -10.371], [-5.876, 1.594, -9.698], [-3.712, 4.931, -9.66], [-7.511, 5.462, -9.461], [-1.951, 2.632, -7.847], [-5.75, 2.737, -7.65], [-0.03, 4.0, -7.612], [-3.81, 4.037, -7.54], [-5.774, 1.341, -5.763], [-1.908, 1.389, -5.828], [-3.83, 0.039, -5.722], [-0.021, 0.009, -5.755], [-3.846, 4.08, -3.846], [0.0, 4.08, -3.846], [-1.923, 2.72, -3.846], [-5.77, 2.72, -3.846], [-1.923, 1.36, -1.923], [-5.77, 1.36, -1.923], [0.0, 0.0, -1.923], [-3.846, 0.0, -1.923], [0.0, 4.08, 0.0], [-3.846, 4.08, 0.0], [-5.77, 2.72, 0.0], [-1.923, 2.72, 0.0], [-5.77, 1.36, 1.923], [-1.923, 1.36, 1.923], [-3.846, 0.0, 1.923], [0.0, 0.0, 1.923], [-3.846, 4.08, 3.846], [0.0, 4.08, 3.846], [-1.923, 2.72, 3.846], [-5.77, 2.72, 3.846], [-1.928, 1.34, 5.755], [-5.762, 1.364, 5.776], [0.017, 0.003, 5.78], [-3.86, -0.016, 5.789], [-1.928, 2.76, 7.62], [-7.672, 4.04, 7.686], [-3.869, 4.064, 7.731], [-5.755, 2.667, 7.743], [-1.844, 1.382, 9.464], [-0.005, 5.32, 9.642], [-3.783, 0.052, 9.597], [-5.829, 1.333, 9.684], [-7.701, 1.796, 11.517], [-3.06, 4.275, 11.577], [-2.837, 1.92, 11.61], [-0.657, 4.479, 11.781], [-4.964, 0.477, 12.056], [-5.505, 3.188, 12.593], [-7.074, 0.442, 13.607], [-2.149, 0.38, 13.653], [-2.938, 3.153, 13.742], [-0.071, 3.148, 14.029], [-5.029, 4.525, 14.896], [-4.972, 1.829, 14.899], [-0.25, 0.434, 15.961], [-1.998, 3.132, 16.01], [-3.077, 0.417, 16.748], [-6.871, 3.144, 16.834], [-5.908, 0.421, 17.674], [-4.046, 3.142, 17.682], [-1.136, 4.513, 18.626], [-1.148, 1.773, 18.625], [-5.897, 3.146, 19.582], [-4.044, 0.429, 19.566], [-3.056, 3.142, 20.45], [-6.893, 0.427, 20.442], [-2.067, 0.416, 21.327], [-0.232, 3.144, 21.304], [-4.942, 4.517, 22.29], [-4.946, 1.766, 22.28], [-2.11, 3.139, 23.243], [-0.184, 0.426, 23.21]]}}], "notes_on_the_results": {"notes": ["in its cell the two crystals have mixed, so the interface isn't abrupt: the barrier there is that of the mixed layer found, and not of the contact's own crystal and face, and the interface energy includes the heat of that reaction, as far as this thin cell and short search let it go", "the search could add or remove atoms at the chemical potentials given, as if from a reservoir, and the interface energy includes what that gained; had the two crystals been their only source, with pure elements left over, the same cells would give 0.60 J/m², or less if those elements reacted in turn"]}, "run_times": ["structure search with the learned potential PET-MAD, 4 runs (85 to 177 atoms): 516 to 842 s each on 16 vCPUs (AMD EPYC).", "r²SCAN relaxation in our DFT code (85 atoms): 72 s on 16 vCPUs (AMD EPYC).", "r²SCAN single point in our DFT code (85 atoms): 273 s on 16 vCPUs (AMD EPYC)."]}